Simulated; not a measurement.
{"formula": "La2S3", "space_group": "Pnma", "property": "relaxed structure and formation energy", "method": {"name": "r²SCAN+rVV10", "program": "dft", "known_error": "On compounds with a large volume per atom in our tests, it missed measured formation enthalpies by 0.06 eV per atom and volumes by 1.7% on average. Its competing phases and elements may have used any of our builds. Put on one zero, their energies agreed within 0.13 meV per atom in nine of ten, but about one magnetic run in fifty ended in another state."}, "notes": ["A learned potential took the relaxation's first steps, and DFT finished it. No distortion of lower symmetry was looked for, except any that an order of spins or orbitals brings, so the crystal may be unstable against one.", "The hull is built from a list of measured and predicted phases of these elements, in the same method. Most of those were relaxed by a learned potential and then loosely by DFT, which in a few left the potential's cell as it was.", "A label such as La1 counts that element's sites, in the structure's order.", "A crystal with this formula and space group has been made, but this one began from another, predicted structure, and needn't have the same arrangement of atoms.", "The formation energy is relative to double hcp La and orthorhombic S₈.", "The gap in r²SCAN+rVV10 is typically 20 to 30% too narrow, by our tests."], "values": {"formation_energy_eV_per_atom": -2.533, "energy_above_hull_meV_per_atom": 6, "cohesive_energy_eV_per_atom": 6.07, "band_gap_eV": 1.11, "gap_is_direct": true, "least_direct_gap_eV": 1.11, "density_g_per_cm3": 4.96, "volume_Å3_per_atom": 25.02, "magnetic_order": "none", "dimensions_of_bonding": 3, "is_polar": false, "nearest_neighbours_Å": {"La–S": 2.88}, "neighbours": {"La1": "7 S at 2.88 to 2.94 Å", "La2": "8 S (7 at 2.96 to 3.02 and 1 at 3.44 Å)", "S1": "5 La (2 at 2.88, 1 at 2.91 and 2 at 3.02 Å)", "S2": "5 La (4 at 2.92 to 2.98 and 1 at 3.44 Å)", "S3": "5 La (2 at 2.93, 1 at 2.96 and 2 at 2.99 Å)"}, "lowest_mixture_of_other_formulas": [{"formula": "La15S22", "space_group": "C2/m", "share_of_atoms": 0.911, "formation_energy_eV_per_atom": -2.482, "structure_is_by_analogy": true}, {"formula": "La10S19", "space_group": "P4_2/n", "share_of_atoms": 0.089, "formation_energy_eV_per_atom": -2.245, "structure_is_from": "the Materials Project"}], "energy_above_that_mixture_meV_per_atom": -72}, "measured": ["Measured on La2S3 (phase not stated): band gap 2.77 eV.", "Measured on La2S3 (phase not stated): band gap 2.91 eV.", "Measured on La2S3 (phase not stated): band gap 2.8 eV.", "Measured on La2S3 (phase not stated): cohesive energy 6.04 eV per atom (heats of formation).", "Measured: density 4.9 g/cm³ (α, pycnometry).", "Measured: density 4.93 g/cm³ (type A).", "Measured: formation enthalpy -1184 kJ/mol.", "Measured: formation enthalpy -1287 kJ/mol (orthorhombic).", "Measured on La2S3 (γ, Th3P4-defect structure, I-43d): optical gap 2.8 eV.", "Measured: volume 25.78 Å³/atom (diffraction)."], "structure": {"cell": {"a": 11.174, "b": 4.121, "c": 10.866}, "sites": [["La", "4c", 0.0077, 0.25, 0.186], ["La", "4c", 0.1908, 0.25, 0.5071], ["S", "4c", 0.1207, 0.25, 0.9446], ["S", "4c", 0.2708, 0.25, 0.201], ["S", "4c", 0.4524, 0.25, 0.8735]], "relaxed_in": "r²SCAN+rVV10", "before_relaxation": {"source": "a calculated one from the Alexandria database", "space_group": "Pnma", "cell": {"a": 11.189, "b": 4.134, "c": 10.929}, "sites": [["La", "4c", 0.0071, 0.25, 0.1856], ["La", "4c", 0.1897, 0.25, 0.5075], ["S", "4c", 0.1209, 0.25, 0.9444], ["S", "4c", 0.271, 0.25, 0.1989], ["S", "4c", 0.4523, 0.25, 0.8728]]}}, "notes_on_the_results": {"notes": ["Through its 7 S, La1 shares faces with 2 La, edges with 8 La, and corners with 6 La. Through its 8 S, La2 shares faces with 4 La, edges with 6 La, and corners with 8 La.", "The crystal lies 6 meV per atom above another structure of this formula, a measured one (COD 1527122) in space group Pnma too but with its atoms arranged differently. That structure has a formation energy of −2.538 eV per atom and 25.0 Å³ per atom, and is listed with 20 atoms in its primitive cell. On its own mesh of k-points, that structure's gap is 1.3 eV in r²SCAN+rVV10.", "No moments survive from a start with parallel spins.", "The band gap is direct, at Γ."]}, "run_times": {"relaxation_and_ground_state": ["The learned potential PET-MAD, first guess at the structure, which DFT may not use (20 atoms): 14 s on 4 vCPUs (AMD EPYC).", "r²SCAN+rVV10 single point (20 atoms, 20 k-points, spin-polarised): 27 s on 4 vCPUs (AMD EPYC).", "r²SCAN+rVV10 single point (20 atoms, 84 k-points): 15 s on 16 vCPUs (AMD EPYC).", "r²SCAN+rVV10 relaxation (20 atoms, 20 k-points, 5 steps): 10 s on 16 vCPUs (AMD EPYC).", "r²SCAN+rVV10 single point with band energies (20 atoms, 20 k-points, bands at 58 k-points): 19 s on 16 vCPUs (AMD EPYC).", "r²SCAN+rVV10 single point with band energies (20 atoms, 20 k-points, bands at 4 k-points): 19 s on 4 vCPUs (AMD EPYC).", "Together these used 16 vCPU-minutes."]}}